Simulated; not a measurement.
{"formula": "Mg4NiZn3", "space_group": "P4/mmm", "property": "optical response and colour of a metal", "method": {"name": "r²SCAN", "program": "dft", "known_error": "In our tests on 21 metals, its reflectance near 633 nm missed the measured one by 4 percentage points in the median, but by 19 to 28 in copper, TiN and AuAl₂, and in an earlier test by 38 in VN."}, "notes": ["The spectrum is that of independent particles, without local fields or spin–orbit coupling. The free electrons' damping isn't calculated, but taken as 0.1 eV. The transitions between bands are smeared by 0.1 eV, and their lifetimes, which would smooth peaks and dips, are left out.", "A reflectance is a flat surface's at normal incidence, and the colour is that of its mirror reflection in daylight. They and ε are means over polarisations. The film is free-standing and has that mean ε, and the sunlight is AM1.5G. The sphere is far smaller than the wavelength, and a value for a range is a mean over photon energy.", "The lowest plasmon is taken as the first energy at which ε₁ rises through zero with an ε₂ under 2, or under 5 if that zero is sharp. The strongest peak of energy loss can lie far higher. Over 8 eV ε₁ often grazes zero, so the plasmon can be many eV wide, and another zero could have counted. Its energy hasn't been tested against measurement."], "structure": {"cell": {"a": 3.156, "c": 13.117}, "sites": [["Mg", "2g", 0, 0, 0.1087], ["Mg", "2g", 0, 0, 0.3679], ["Ni", "1c", 0.5, 0.5, 0], ["Zn", "1d", 0.5, 0.5, 0.5], ["Zn", "2h", 0.5, 0.5, 0.2345]], "relaxed_in": "r²SCAN", "starting_structure": "a guess, made by putting other elements into a known structure and scaling its cell"}, "values": {"unscreened_plasma_energy_of_free_electrons_eV": 6.84, "least_unscreened_plasma_energy_over_polarisations_eV": 5.98, "polarisation_of_plasmon_and_onset": "across c", "lowest_plasmon_eV": 12.23, "interband_onset_eV": null, "reflectance_percent": {"450 nm": 75, "550 nm": 79, "633 nm": 81, "650 nm": 81}, "permittivity_at_633_nm": {"ε1": -25, "ε2": 18}, "interband_ε2": {"0.5 eV": 115, "0.75 eV": 109, "1 eV": 48, "1.25 eV": 43, "1.5 eV": 31, "2 eV": 17, "3 eV": 8.2, "5 eV": 2.2}, "plasmonic_quality_−ε1/ε2_at_633_nm": 1.4, "colour_CIELAB": {"L*": 91, "a*": 0, "b*": 2, "C*": 2}, "sunlight_absorbed_by_an_opaque_piece_percent": 18, "daylight_through_a_10_nm_film_percent": 20, "width_of_hyperbolic_range_eV": 0.0, "absorption_of_a_small_sphere_in_water_um2_per_um3": {"400 to 700 nm": 9.9, "700 to 1350 nm": 1.9}, "mean_interband_ε2_from_800_to_2500_nm": 69}, "ground_state": {"method": "r²SCAN", "program": "dft", "energy_above_hull_meV_per_atom": 104, "magnetic_order": "none"}, "notes_on_the_results": {"notes": ["The free electrons' plasma energy is 6.84 eV (7.2 across c and 6.0 along c). The plasmon is given for light polarised across c, where the crystal conducts best. With the transitions between bands, the lowest plasmon lies at 12.23 eV, where that polarisation's ε₁ rises through zero and ε₂, with the free electrons' part, is 0.47.", "Up to 8 eV, the mean ε₂ of the transitions between bands has a local peak of 138 at 0.6 eV. For light polarised across c, the ε₂ of the transitions between bands is already over 1 at 0.3 eV, the lowest energy that is looked at, so no onset is given. A clear window, in which it stays under 1 just above the plasmon, is looked for only where the plasmon lies under 5 eV.", "At 633 nm, depending on the polarisation, it reflects 82% across c and 79% along c, a contrast of 3 points.", "The absorption of a small sphere of it in water has no strong, clear peak between 0.5 and 5 eV, but rises to 168 μm² per μm³ by 5 eV. The sphere's plasmon needs ε₁ near −3.5 and a small ε₂."]}, "run_times": {"this_property": ["r²SCAN single point with independent-particle optics (8 atoms, 484 k-points, 242-point k-mesh for the optics, 94 bands, k·p interpolation between the k-points): 76 s on 4 vCPUs (AMD EPYC)."]}}